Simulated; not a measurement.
{"formula": "CsPbBr3", "space_group": "Pnma", "property": "surface energy and band edges", "of": {"face": "(1 0 1)", "termination": "Br, with Cs at 0.83 Å beneath it as cut"}, "method": {"name": "r²SCAN+rVV10 on a slab, with HSE06 for the band edges that are marked so", "program": "dft", "known_error": "In our tests on ten faces, ionisation energies were on average 0.4 eV off in HSE06 and 0.8 in r²SCAN, and up to 1.1 and 1.7 too low (MgO), and seven faces' affinities 0.3 and 0.4 eV off on average, and up to 0.9 and 1.2; the surface energy is untested."}, "notes": ["The cut isn't flat, but goes round some atoms.", "The cut breaks 13.6 Cs–Br (3.65 to 3.80 Å) bonds per nm², for the two new faces together.", "The slab is bare and stoichiometric. A learned potential (PET-OMat) chose its cut and starting positions, from which r²SCAN+rVV10 relaxed it, with its middle held. A reconstruction may have been missed.", "The remaining notes are on the crystal's structure and ground state.", "Without spin–orbit coupling, the gap in r²SCAN+rVV10 of a halide of Tl or Pb is typically about 10% too narrow.", "With spin–orbit coupling a gap in r²SCAN+rVV10 is usually too narrow, so it needn't be nearer the real one than the gap without."], "values": {"surface_energy_J_per_m2": 0.22, "ionisation_energy_eV": 6.24, "electron_affinity_eV": 3.01, "ionisation_energy_hse06_eV": 6.56, "electron_affinity_hse06_eV": 2.85, "gap_at_face_eV": 3.24, "tensile_surface_stress_averaged_over_directions_N_per_m": 0.1, "outer_atoms_move_out_from_slab_middle_A": {"Br": 0.01}}, "measured": ["Measured on CsPbBr3 (orthorhombic perovskite, Pnma): ionisation energy 6.53 eV (film, UPS with fitted band onset).", "Measured on CsPbBr3 (Pnma): ionisation energy 5.8 eV (film).", "Measured on CsPbBr3 (orthorhombic perovskite, Pnma): ionisation energy 5.61 eV (film, UPS)."], "structure": {"cell": {"a": 9.678, "b": 4.562, "c": 16.691}, "sites": [["Cs", "4c", 0.088, 0.25, 0.171], ["Pb", "4c", 0.3379, 0.25, 0.9375], ["Br", "4c", 0.1969, 0.25, 0.7873], ["Br", "4c", 0.3373, 0.25, 0.5011], ["Br", "4c", 0.4684, 0.25, 0.1151]], "relaxed_in": "r²SCAN+rVV10", "starting_structure": "a calculated one from the Materials Project", "slab": {"atoms": 60, "thickness_A": 25.1, "surface_cell": {"a": 4.56, "b": 19.29, "gamma": 90.0}}}, "ground_state": {"method": "r²SCAN+rVV10", "program": "dft", "energy_above_hull_meV_per_atom": 0, "magnetic_order": "none"}, "notes_on_the_results": {"notes": ["The values leave out spin–orbit coupling, which takes the crystal's gap from 3.24 to 2.73 eV, and can move both band edges.", "The remaining notes are on the crystal's structure and ground state.", "Another structure of this formula, a measured one (COD 4510745) in space group Pnma too but with its atoms arranged differently, lies 14 meV per atom above the crystal."]}, "run_times": {"this_property": ["The learned potential PET-OMat, first guess at the structure, which DFT may not use (20 atoms): 9 s on 4 vCPUs (AMD EPYC).", "The learned potential PET-OMat, screening and relaxations of candidate slabs, 3 runs (at most 128 atoms): from 43 s (1 face) to 8.7 min (13 faces) on 16 vCPUs (AMD EPYC), summing to 11 min.", "r²SCAN+rVV10 relaxation in a fixed cell, 10 runs (cell with vacuum): from 18 s (20 atoms, 8 k-points, 5 steps) to 69 s (60 atoms, 4 k-points, 7 steps) on 16 vCPUs (AMD EPYC), summing to 5.5 min.", "r²SCAN+rVV10 single point, 11 runs (cell with vacuum): from 11 s (40 atoms, 3 k-points) to 52 s (60 atoms, 10 k-points) on 16 vCPUs (AMD EPYC), summing to 5.0 min.", "r²SCAN+rVV10 single point, 6 runs (20 atoms): from 18 s (30 k-points) to 27 s (15 k-points, cell with vacuum) on 4 vCPUs (AMD EPYC), summing to 2.0 min.", "r²SCAN+rVV10 single point with band energies, 5 runs (cell with vacuum): from 43 s (40 atoms, 15 k-points, bands at 18 k-points) to 2.2 min (60 atoms, 10 k-points, bands at 18 k-points) on 16 vCPUs (AMD EPYC), summing to 6.5 min.", "r²SCAN+rVV10 single point with band energies, 2 runs (20 atoms, bands at 1 k-point): 9 s (8 k-points) and 12 s (18 k-points) on 4 vCPUs (AMD EPYC).", "HSE06 single point with band energies (20 atoms, 8 k-points, bands at 3 k-points): 23 s on 32 vCPUs (AMD EPYC).", "HSE06 single point, 4 runs (cell with vacuum): from 29 s (20 atoms, 6 k-points) to 52 s (40 atoms, 3 k-points) on 16 vCPUs (AMD EPYC), summing to 2.7 min.", "Together these used 8.5 vCPU-hours.", "These runs were for 5 cuts of its faces together."]}}